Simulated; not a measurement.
{"formula": "Sc3AsO7", "space_group": "C222_1", "property": "second-order optical susceptibility", "method": {"name": "r²SCAN perturbation theory to third order, for the electrons at low frequency with the ions held", "program": "The DFT code, with our own scripts for the figures over directions", "known_error": "In our tests on 17 crystals with gaps over 1.5 eV in r²SCAN, a main entry was typically 15% from the one measured with infrared light and at worst 3 times it, in NaNO₂, and small entries were far rougher."}, "notes": ["The response has local fields but no excitons, and keeps r²SCAN's own gap, which is about 3.9 eV on its k-mesh, though a mesh can miss the band edges.", "d is half of χ⁽²⁾, in Voigt's notation with x, y and z along a, b and c. Symmetry, and Kleinman's at low frequency, gives the entries that aren't listed, and all change sign in the inverted crystal.", "A powder's d is Kurtz and Perry's root mean square over orientations, which ignores phase matching. The largest d is a size, without its sign.", "Miller's ratio is the powder's d over the cube of the mean linear susceptibility.", "The remaining notes are on the crystal's structure and ground state.", "The gap in r²SCAN is typically 20 to 30% too narrow, by our tests."], "values": {"powder_d_pm_per_V": 0.03, "largest_d_with_pump_and_harmonic_polarised_alike_pm_per_V": 0.05, "light_polarised_for_that_d": "at θ = 55° from z and φ = 45° from x", "d_pm_per_V": {"d14": 0.04}, "refractive_indices_for_light_polarised": {"along a": 2.107, "along b": 2.117, "along c": 2.11}, "miller_ratio_pm_per_V": 0.001}, "structure": {"cell": {"a": 6.989, "b": 9.729, "c": 6.885}, "sites": [["Sc", "4a", 0.0318, 0, 0], ["Sc", "8c", 0.2326, 0.268, 0.7546], ["As", "4a", 0.5018, 0, 0], ["O", "4b", 0, 0.1285, 0.25], ["O", "4b", 0, 0.5646, 0.25], ["O", "4b", 0, 0.8576, 0.25], ["O", "8c", 0.1806, 0.3718, 0.0362], ["O", "8c", 0.1964, 0.3775, 0.4708]], "relaxed_in": "r²SCAN", "starting_structure": "a calculated one from the Alexandria database"}, "ground_state": {"method": "r²SCAN", "program": "dft", "energy_above_hull_meV_per_atom": 18, "magnetic_order": "none"}, "run_times": {"this_property": ["r²SCAN DFPT Raman tensors and χ⁽²⁾ with their ground state (22 atoms, 3×3×3 k-mesh, 100-point k-mesh for the density and further k-points of its own for the field's response): 4.2 min on 16 vCPUs (Intel Xeon)."]}}